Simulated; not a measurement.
{"formula": "Hf4NiCuSb2", "space_group": "Pm", "property": "relaxed structure and formation energy", "method": {"name": "r²SCAN", "program": "dft", "known_error": "On magnetic metals in our tests, it missed measured formation enthalpies by 0.08 eV per atom and volumes by 2% on average. Its competing phases and elements may have used any of our builds. Put on one zero, their energies agreed within 0.13 meV per atom in nine of ten, but about one magnetic run in fifty ended in another state."}, "notes": ["A learned potential took the relaxation's first steps, and DFT finished it. No distortion of lower symmetry was looked for, except any that an order of spins or orbitals brings, so the crystal may be unstable against one.", "The values with spin–orbit coupling rest on a further run, with no atom moved and the spins started along c. All the others leave it out.", "The hull is built from a list of measured and predicted phases of these elements, in the same method. Most of those were relaxed by a learned potential and then loosely by DFT, which in a few left the potential's cell as it was.", "In our tests the cohesive energies of 22 transition metals missed by 0.4 eV per atom on average, and a compound carries its elements' errors in proportion.", "The states at the Fermi level are averaged over about 0.1 eV.", "A label such as Hf1 counts that element's sites, in the structure's order.", "Our list of phases has no other structure of this formula, so none was compared."], "caution": "Some of these results are doubtful; see the notes after them.", "structure": {"cell": {"a": 5.573, "b": 3.796, "c": 7.756, "beta": 109.02}, "sites": [["Hf", "1a", 0, 0, 0], ["Hf", "1a", 0.4295, 0, 0.4798], ["Hf", "1b", 0.0631, 0.5, 0.6559], ["Hf", "1b", 0.4856, 0.5, 0.1171], ["Ni", "1a", 0.3662, 0, 0.8515], ["Cu", "1b", 0.1189, 0.5, 0.2737], ["Sb", "1a", 0.8587, 0, 0.3503], ["Sb", "1b", 0.626, 0.5, 0.7773]], "relaxed_in": "r²SCAN", "before_relaxation": {"source": "a calculated one from the Open Quantum Materials Database", "space_group": "Pm", "cell": {"a": 5.587, "b": 3.826, "c": 7.778, "beta": 110.22}, "sites": [["Hf", "1a", 0, 0, 0], ["Hf", "1a", 0.4395, 0, 0.4818], ["Hf", "1b", 0.0558, 0.5, 0.6588], ["Hf", "1b", 0.4868, 0.5, 0.1217], ["Ni", "1a", 0.3691, 0, 0.8577], ["Cu", "1b", 0.1206, 0.5, 0.274], ["Sb", "1a", 0.8654, 0, 0.3527], ["Sb", "1b", 0.6223, 0.5, 0.7798]]}}, "values": {"formation_energy_eV_per_atom": -0.481, "energy_above_hull_meV_per_atom": 45, "cohesive_energy_eV_per_atom": 5.37, "band_gap_eV": 0.0, "states_at_fermi_level_per_eV_per_atom": 0.63, "unenhanced_sommerfeld_coefficient_mJ_per_K2_per_mol_of_atoms": 1.48, "density_g_per_cm3": 11.56, "volume_Å3_per_atom": 19.39, "magnetic_order": "antiferromagnetic", "kind_of_order_is_decided_in_this_method": false, "net_moment_μB_per_formula_unit": 0.0, "formation_energy_with_spin_orbit_eV_per_atom": -0.481, "band_gap_with_spin_orbit_eV": 0.0, "states_at_fermi_level_with_spin_orbit_per_eV_per_atom": 0.63, "dimensions_of_bonding": 3, "is_polar": true, "nearest_neighbours_Å": {"Ni–Sb": 2.56, "Cu–Sb": 2.57, "Hf–Ni": 2.65, "Hf–Cu": 2.7}, "neighbours": {"Hf1": "2 Ni at 2.65 and 3.34 Å, 2 Cu at 2.76 Å, 3 Sb (2 at 2.93 and 1 at 3.07 Å) and 9 Hf at 3.19 to 3.80 Å", "Hf2": "2 Cu at 2.71 Å, 4 Sb (1 at 2.88, 2 at 2.91 and 1 at 3.01 Å), 1 Ni at 3.02 Å and 9 Hf at 3.38 to 3.85 Å", "Hf3": "2 Ni at 2.66 Å, 4 Sb (1 at 2.88, 2 at 2.96 and 1 at 2.97 Å), 1 Cu at 3.08 Å and 9 Hf at 3.38 to 3.85 Å", "Hf4": "2 Cu at 2.70 and 3.34 Å, 2 Ni at 2.72 Å, 3 Sb (2 at 2.96 and 1 at 2.98 Å) and 9 Hf at 3.19 to 3.80 Å", "Ni": "2 Sb at 2.56 Å and 7 Hf at 2.65 to 3.34 Å", "Cu": "2 Sb at 2.57 Å and 7 Hf at 2.70 to 3.34 Å", "Sb1": "2 Cu at 2.57 Å (95° apart) and 7 Hf at 2.88 to 3.07 Å", "Sb2": "2 Ni at 2.56 Å (96° apart) and 7 Hf at 2.88 to 2.98 Å"}, "shortest_distances_of_other_pairs_Å": {"Ni–Ni": 3.8, "Cu–Cu": 3.8, "Sb–Sb": 3.8}, "lowest_mixture_of_other_formulas": [{"formula": "Hf6NiSb2", "space_group": "P-62m", "share_of_atoms": 0.426, "formation_energy_eV_per_atom": -0.55, "structure_is_from": "the Materials Project"}, {"formula": "Hf5CuSb3", "space_group": "P6_3/mcm", "share_of_atoms": 0.233, "formation_energy_eV_per_atom": -0.546, "structure_is_from": "the Materials Project"}, {"formula": "Hf3Ni4Sb4", "space_group": "I-42m", "share_of_atoms": 0.214, "formation_energy_eV_per_atom": -0.67, "structure_is_from": "OQMD"}, {"formula": "Hf2Cu7", "space_group": "C2/m", "share_of_atoms": 0.127, "formation_energy_eV_per_atom": -0.168, "structure_is_by_analogy": true}], "energy_above_that_mixture_meV_per_atom": 45}, "notes_on_the_results": {"notes": ["The formation energy is relative to hcp Hf, ferromagnetic fcc Ni, fcc Cu and rhombohedral Sb.", "The magnetic order is undecided, since the lowest states are too close to rank with confidence. DFT often gives a metal weak moments that the real one lacks, so this one's may not be real."]}, "run_times": {"relaxation_and_ground_state": ["The learned potential PET-OMat, first guess at the structure, which DFT may not use (8 atoms): 11 s on 4 vCPUs (AMD EPYC).", "r²SCAN single point, 2 runs (8 atoms): 24 s (240 k-points, light settings) and 41 s (60 k-points, spin-polarised) on 4 vCPUs (AMD EPYC).", "r²SCAN single point, 19 runs: from 14 s (8 atoms, 240 k-points, spin-polarised, light settings) to 2.3 min (16 atoms, 320 k-points, spin-polarised) on 16 vCPUs, summing to 13 min.", "r²SCAN relaxation (8 atoms, 240 k-points, 7 steps): 24 s on 16 vCPUs (AMD EPYC).", "r²SCAN single point with band energies (16 atoms, 320 k-points, bands at 234 k-points, spin-polarised): 2.7 min on 16 vCPUs (AMD EPYC).", "r²SCAN single point with density of states (16 atoms, 70 k-points, 560-point k-mesh for the density of states, spin-polarised): 85 s on 16 vCPUs (AMD EPYC).", "r²SCAN+SOC single point with density of states (16 atoms, 70 k-points, 560-point k-mesh for the density of states): 3.6 min on 16 vCPUs (AMD EPYC).", "Together these used 5.7 vCPU-hours."]}}